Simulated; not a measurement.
{"material": "amorphous SiO₂/largely crystalline HfO₂ with an oxide layer of Ta, at 3.6×10¹⁴ cations/cm²", "family": "thinner and thicker dipole layers between amorphous silica and largely crystalline hafnia", "design": {"dopant": "Ta", "codopant": null, "share": 50, "cations": 4}, "added_cations_1e14_per_cm2": {"Ta": 3.63}, "method": "Learned potentials made this structure. NEP89 quenched the two films, and PET-MAD relaxed them, and then, with every mass set to 25 u, melted the middle of the stack at 5000 K, held it at 3200 K for 4.5 ps, cooled it to 1400 K in 9 ps and then to 100 K, and relaxed it. r²SCAN at 500 eV (PAW, Γ point, dipole correction) then relaxed it for up to 12 steps, towards 0.12 eV/Å. Atoms tagged 0 stayed where the potentials put them, and those tagged 2 moved as one body. The undoped stacks' and crystalline oxides' values were calculated beforehand in the DFT code, with the same PAW files. A threshold shift is the vacuum step of a blank, which is the same stack with a layer of HfO₂, less this stack's. The blank's layer has as many cations as this one. What HSE06 adds to the blank is taken from a blank with eight. No cell was tested for whether bonds still join the silica to the hafnia.", "check_against_measurements": "At this dose the method failed its check. With La, Al and Y, mean shifts from the blank were 0.165 V off, where predicting no shift gives 0.166, though the three came out in the measured order. From the stack with no layer, which wasn't the check's zero, they were 0.05 V off. The measured values were interpolated or scaled from other doses, and the other elements and quantities are unchecked at this one. Measured with Ta alone, in other stacks: about +0.1 V from a cap of unknown dose (Sato et al., VLSI Symposium 2008).", "limits": "There is no silicon channel, gate metal or fixed charge, and the layer was put at the interface by hand. The potentials have no explicit long-range electrostatics. PET-MAD's energies favour large dipoles more than r²SCAN's do, so it probably exaggerates differences between layers. The slab's free faces can set its gap. The melt's height is fixed by an assumed volume for each oxide, which the added thickness mostly repeats.", "note": "This is one small glass. Its step scatters from glass to glass by 0.6 to 1.2 V, depending on the layer, so only the mean of many is a prediction. A state's shares are as the DFT code divides it among the atoms, and another division would give other shares.", "zero_of_the_shifts": "The blank only adds HfO₂ to HfO₂, which should shift nothing, yet its vacuum step lies 0.21 ± 0.05 V from that of the stack with no layer, for an unknown cause. So the zero of these shifts is unsure by about that much, and those from the blank were mostly more negative than the measured ones.", "threshold_shift_of_all_cells_V": {"mean": -0.264, "standard_error": 0.068, "cells": 128, "mean_from_the_stack_with_no_layer": -0.051}, "r2SCAN": {"vacuum_step_hafnia_less_silica_eV": -0.35, "slab_gap_eV": 3.56, "highest_filled_state_shares": {"O": 0.96, "Si": 0.0, "Hf": 0.04, "Ta": 0.0}, "lowest_empty_state_shares": {"O": 0.39, "Si": 0.02, "Hf": 0.02, "Ta": 0.57}, "threshold_shift_V": -1.064, "largest_force_left_eV_per_angstrom": 0.116, "dopants": {"Ta": {"effective_coordination_number": 4.98, "oxygen_bond_angstrom": 1.939, "share_of_its_oxygens_on_Si": 0.27, "share_of_its_oxygens_on_Hf": 0.82}}, "Si_O_Si_bridges": 44, "oxygens_on_one_Si": 8, "O_O_bonds": 0}, "structure_from_the_learned_potentials": {"cell_angstrom": [10.5, 10.5, 28.0], "elements": "O O O O O Si Si Si Si O Si Si O O O O O O O O Si Si O O Si Si O O O O Si O O Si Si O O Si O O Si Si Si Si O Si O O O O O O Si Si O O O Si O O O O O Si O O O O O Si O O Hf O Hf Hf Hf Hf O O O O O O O O O O O Hf O O O O O O O O O O O O O O Hf Hf Hf O O O O O Hf Hf Hf O O O O O Hf Hf Hf Hf Hf Hf O Hf O Hf Hf O O O O O Hf Hf O O Hf O O O O O Ta O Ta O Ta O O O Ta O O O", "tags": "01101001111001001110010101100011110000111111101110000111000000000011100122111121112121122122212112121221121221212121121212212222112211112122211211111111111111", "positions_angstrom": [[1.5, 6.109, 8.532], [2.414, 2.181, 12.215], [1.122, 10.333, 11.53], [9.453, 1.032, 5.205], [10.146, 8.143, 11.951], [4.208, 8.184, 6.21], [9.647, 2.476, 6.0], [9.169, 6.92, 11.478], [0.957, 8.75, 11.225], [3.7, 9.411, 10.331], [7.272, 4.137, 9.479], [3.072, 6.487, 8.398], [7.533, 4.379, 7.901], [8.722, 3.621, 10.043], [8.498, 3.562, 5.586], [2.8, 2.696, 7.524], [2.126, 1.515, 9.757], [7.626, 3.775, 14.572], [5.103, 7.595, 11.549], [9.347, 2.106, 7.563], [7.524, 4.675, 6.315], [9.087, 2.17, 10.684], [7.769, 8.031, 7.644], [4.064, 4.453, 14.008], [6.704, 9.218, 7.673], [0.245, 7.067, 8.893], [7.648, 7.467, 11.249], [3.265, 4.152, 5.44], [8.193, 6.123, 5.93], [9.105, 8.671, 5.404], [4.899, 5.876, 14.119], [7.56, 7.854, 14.03], [9.114, 0.836, 9.712], [6.351, 1.946, 11.158], [9.963, 10.041, 5.716], [0.976, 9.902, 5.197], [5.645, 8.907, 6.488], [2.952, 1.328, 8.388], [5.744, 0.483, 10.924], [4.497, 5.003, 17.228], [6.336, 6.55, 11.414], [3.653, 7.9, 10.927], [1.411, 1.381, 11.192], [2.904, 7.719, 15.354], [9.742, 6.417, 10.008], [2.338, 2.895, 5.967], [0.048, 2.232, 11.337], [3.587, 6.671, 9.893], [6.541, 5.384, 10.268], [3.351, 7.867, 7.563], [0.69, 3.065, 5.835], [9.98, 10.101, 7.338], [4.397, 5.188, 6.078], [4.973, 10.202, 9.75], [5.933, 9.109, 9.084], [5.395, 2.634, 12.28], [5.934, 4.643, 5.875], [2.359, 10.478, 5.812], [3.961, 5.355, 7.646], [3.424, 9.337, 5.39], [2.252, 0.192, 7.444], [2.692, 1.472, 5.217], [4.458, 0.77, 8.652], [8.807, 7.499, 6.537], [10.143, 7.243, 7.4], [4.354, 6.725, 5.463], [0.8, 8.44, 9.616], [7.864, 1.873, 11.722], [6.299, 2.849, 9.806], [9.003, 0.622, 8.12], [7.481, 0.161, 7.69], [2.276, 7.95, 11.78], [3.961, 4.99, 22.374], [5.111, 3.239, 22.799], [7.918, 5.839, 14.291], [5.543, 3.313, 17.623], [7.637, 9.24, 15.314], [7.992, 8.658, 18.656], [10.361, 3.249, 22.803], [6.822, 10.33, 19.074], [1.669, 6.616, 19.031], [1.539, 3.178, 19.168], [2.669, 3.247, 22.75], [10.101, 3.082, 15.417], [5.431, 4.99, 20.985], [6.748, 3.077, 19.206], [9.357, 7.092, 18.583], [5.43, 8.492, 20.983], [10.357, 10.248, 22.798], [4.126, 0.009, 16.022], [7.915, 10.246, 22.749], [7.957, 8.496, 20.791], [5.432, 1.494, 20.98], [9.284, 3.262, 18.712], [2.666, 10.244, 22.746], [3.782, 10.077, 18.011], [1.191, 8.553, 17.413], [2.71, 1.499, 20.791], [3.895, 1.462, 14.502], [2.708, 8.498, 20.786], [9.272, 6.546, 15.538], [5.108, 10.242, 22.796], [5.106, 6.74, 22.798], [2.029, 4.294, 16.964], [0.228, 10.317, 17.651], [1.296, 10.249, 21.273], [2.955, 1.515, 18.657], [7.959, 4.995, 20.794], [10.357, 6.745, 22.799], [4.089, 3.241, 19.062], [7.914, 6.749, 22.749], [10.174, 5.176, 17.46], [6.549, 3.243, 21.273], [8.097, 1.505, 18.685], [1.299, 3.249, 21.275], [1.602, 10.281, 19.218], [6.845, 6.835, 19.145], [7.961, 1.498, 20.792], [6.78, 8.132, 17.002], [7.918, 3.246, 22.75], [2.884, 4.916, 18.616], [3.958, 8.492, 22.372], [9.209, 8.495, 22.377], [8.498, 5.156, 18.739], [6.545, 6.742, 21.274], [9.212, 4.995, 22.378], [2.664, 6.747, 22.742], [3.964, 1.492, 22.374], [4.294, 6.839, 18.918], [0.424, 3.217, 17.292], [6.547, 10.244, 21.273], [0.18, 8.498, 20.987], [9.261, 8.947, 16.743], [7.107, 2.138, 16.843], [8.321, 0.573, 14.589], [3.754, 7.001, 14.133], [9.212, 1.498, 22.378], [2.832, 8.35, 18.655], [0.182, 1.501, 20.987], [2.71, 4.992, 20.789], [1.294, 6.746, 21.27], [6.986, 5.056, 17.43], [6.056, 5.766, 12.874], [0.18, 4.996, 20.985], [5.935, 6.07, 15.333], [3.881, 7.662, 16.697], [3.851, 2.732, 13.279], [9.0, 5.773, 12.6], [8.423, 2.261, 15.392], [9.345, 10.257, 19.061], [10.49, 6.989, 16.86], [1.538, 1.376, 17.184], [4.32, 1.813, 17.039], [5.834, 10.0, 15.388], [5.616, 6.611, 17.503], [9.416, 1.312, 17.048], [1.511, 6.896, 15.61], [2.761, 9.312, 15.11]]}, "structure_after_r2SCAN": {"cell_angstrom": [10.5, 10.5, 28.0], "elements": "O O O O O Si Si Si Si O Si Si O O O O O O O O Si Si O O Si Si O O O O Si O O Si Si O O Si O O Si Si Si Si O Si O O O O O O Si Si O O O Si O O O O O Si O O O O O Si O O Hf O Hf Hf Hf Hf O O O O O O O O O O O Hf O O O O O O O O O O O O O O Hf Hf Hf O O O O O Hf Hf Hf O O O O O Hf Hf Hf Hf Hf Hf O Hf O Hf Hf O O O O O Hf Hf O O Hf O O O O O Ta O Ta O Ta O O O Ta O O O", "tags": "01101001111001001110010101100011110000111111101110000111000000000011100122111121112121122122212112121221121221212121121212212222112211112122211211111111111111", "positions_angstrom": [[1.5, 6.109, 8.532], [2.55, 2.059, 12.347], [1.271, 10.284, 11.561], [9.453, 1.032, 5.205], [10.279, 8.114, 11.968], [4.208, 8.184, 6.21], [9.647, 2.476, 6.0], [9.316, 6.876, 11.52], [1.093, 8.706, 11.246], [3.844, 9.362, 10.461], [7.386, 4.107, 9.486], [3.072, 6.487, 8.398], [7.533, 4.379, 7.901], [8.843, 3.573, 10.013], [8.498, 3.562, 5.586], [2.8, 2.696, 7.524], [2.197, 1.519, 9.799], [8.459, 3.465, 14.667], [5.197, 7.374, 11.627], [9.347, 2.106, 7.563], [7.524, 4.675, 6.315], [9.195, 2.135, 10.699], [7.769, 8.031, 7.644], [4.496, 4.207, 14.222], [6.704, 9.218, 7.673], [0.271, 7.094, 8.891], [7.778, 7.403, 11.4], [3.265, 4.152, 5.44], [8.193, 6.123, 5.93], [9.105, 8.671, 5.404], [5.411, 5.582, 14.25], [8.14, 7.582, 14.169], [9.176, 0.815, 9.706], [6.454, 1.92, 11.159], [9.963, 10.041, 5.716], [0.976, 9.902, 5.197], [5.645, 8.907, 6.488], [2.952, 1.328, 8.388], [5.883, 0.458, 10.863], [5.308, 4.649, 17.384], [6.507, 6.429, 11.508], [3.787, 7.818, 10.987], [1.539, 1.348, 11.269], [3.548, 7.434, 15.507], [9.767, 6.452, 9.987], [2.338, 2.895, 5.967], [0.146, 2.167, 11.383], [3.65, 6.675, 9.867], [6.705, 5.358, 10.282], [3.351, 7.867, 7.563], [0.69, 3.065, 5.835], [9.98, 10.101, 7.338], [4.397, 5.188, 6.078], [5.013, 10.202, 9.752], [5.931, 9.083, 9.067], [5.458, 2.545, 12.275], [5.934, 4.643, 5.875], [2.359, 10.478, 5.812], [3.961, 5.355, 7.646], [3.424, 9.337, 5.39], [2.252, 0.192, 7.444], [2.692, 1.472, 5.217], [4.458, 0.77, 8.652], [8.807, 7.499, 6.537], [10.143, 7.243, 7.4], [4.354, 6.725, 5.463], [0.9, 8.429, 9.626], [7.963, 1.864, 11.735], [6.402, 2.833, 9.816], [9.003, 0.622, 8.12], [7.481, 0.161, 7.69], [2.392, 7.873, 11.812], [4.843, 4.636, 22.481], [5.993, 2.885, 22.906], [8.484, 5.554, 14.355], [6.379, 2.985, 17.743], [8.3, 8.966, 15.423], [8.798, 8.306, 18.752], [11.243, 2.895, 22.91], [7.672, 9.996, 19.16], [2.542, 6.253, 19.199], [2.408, 2.827, 19.254], [3.551, 2.893, 22.857], [10.973, 2.666, 15.488], [6.313, 4.636, 21.092], [7.655, 2.796, 19.298], [10.134, 6.718, 18.652], [6.312, 8.138, 21.09], [11.239, 9.894, 22.905], [4.799, -0.207, 16.068], [8.798, 9.892, 22.855], [8.84, 8.142, 20.898], [6.314, 1.14, 21.087], [10.165, 2.904, 18.801], [3.548, 9.89, 22.852], [4.566, 9.738, 18.026], [1.906, 8.137, 17.568], [3.592, 1.145, 20.898], [4.285, 1.213, 14.553], [3.59, 8.143, 20.893], [9.918, 6.199, 15.522], [5.99, 9.888, 22.902], [5.988, 6.386, 22.905], [2.827, 4.013, 17.071], [1.054, 9.953, 17.734], [2.178, 9.895, 21.38], [3.792, 1.172, 18.762], [8.841, 4.641, 20.9], [11.239, 6.391, 22.906], [4.956, 2.874, 19.186], [8.796, 6.395, 22.856], [10.9, 4.832, 17.455], [7.432, 2.889, 21.38], [8.956, 1.161, 18.782], [2.182, 2.895, 21.382], [2.448, 9.932, 19.303], [7.668, 6.474, 19.234], [8.843, 1.144, 20.899], [7.498, 7.837, 17.101], [8.8, 2.892, 22.857], [3.712, 4.569, 18.742], [4.841, 8.138, 22.478], [10.091, 8.141, 22.483], [9.285, 4.771, 18.817], [7.428, 6.388, 21.381], [10.094, 4.641, 22.484], [3.547, 6.393, 22.848], [4.846, 1.138, 22.481], [5.146, 6.55, 19.044], [1.265, 2.89, 17.377], [7.429, 9.89, 21.38], [1.062, 8.143, 21.093], [9.999, 8.58, 16.811], [7.947, 1.826, 16.948], [9.076, 0.265, 14.66], [4.366, 6.793, 14.236], [10.095, 1.144, 22.484], [3.614, 8.004, 18.749], [1.064, 1.147, 21.094], [3.592, 4.638, 20.896], [2.176, 6.392, 21.377], [7.789, 4.747, 17.475], [6.414, 5.548, 12.915], [1.062, 4.642, 21.091], [6.546, 5.71, 15.396], [4.53, 7.245, 16.825], [4.029, 2.558, 13.436], [9.327, 5.633, 12.54], [9.249, 1.929, 15.482], [10.192, 9.886, 19.149], [11.134, 6.657, 16.862], [2.367, 1.033, 17.274], [5.127, 1.529, 17.106], [6.503, 9.758, 15.443], [6.395, 6.279, 17.616], [10.219, 0.928, 17.126], [2.15, 6.599, 15.65], [3.399, 9.027, 15.306]]}, "run_times": ["melt and quench of 2 cells with the learned potential PET-MAD, 64 runs (158 atoms): 1,997 to 5,531 s each on 4 vCPUs (AMD EPYC, Intel Xeon).", "r²SCAN relaxation, 128 runs (158 atoms): 118 to 1,079 s each on 16 vCPUs (AMD EPYC, Intel Xeon).", "HSE06 single point, 4 runs (158 atoms): 459 to 984 s each on 16 vCPUs (AMD EPYC, Intel Xeon)."]}